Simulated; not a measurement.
{"reaction": "BMe2(OiPr) → BHMe2 + Me2CO", "what": "β-Hydride elimination from OiPr in isopropoxydimethylborane, in the gas", "ligands": {"Me": "methyl", "OiPr": "isopropoxo"}, "about": "Each species is calculated as one uncharged molecule in vacuum, in its lowest form found, whatever its form in a real solid, liquid or vapour. Molecules are chosen to fill series, and some have never been made.", "series": ["β-Hydride elimination from OiPr in MMe2(OiPr), in the gas", "β-Hydride elimination from X in BMe2X, in the gas", "β-Hydride elimination from OiPr in B(OiPr)Z2, in the gas"], "method": {"program": "The DFT code, in Gaussian basis sets, with all electrons and scalar relativity (X2C).", "structures": "Shapes, conformers and spins were searched with the learned potential OrbMol-v2. The lowest few of each spin were then relaxed in PBE0-D3(BJ), which also gave the harmonic vibrations. That used x2c-TZVPPall on C and H, and the energies' basis on other atoms.", "energies": "Single points on those structures, each with a search for lower electronic states, in x2c-TZVPPall (quadruple zeta from K on) with added diffuse functions, and with no counterpoise correction. Open shells are unrestricted, and so is a singlet where that lowers it. Each species has the spin that is lowest in ωB97M-V, which is the main method. ωB97M(2) is a double hybrid.", "CCSD(T)": "On restricted Hartree–Fock orbitals, in x2c-TZVPPall, plus MP2's change on going to x2c-QZVPPall with added diffuse functions. Hf to Hg instead have cc-pwCVTZ-PP and cc-pwCVQZ-PP, with core potentials. The valence is correlated, with any shells just under it, and the rest is frozen. It isn't extrapolated to a complete basis.", "thermal_terms": "An ideal gas at 1 bar, of rigid rotors with PBE0-D3(BJ)'s unscaled harmonic vibrations. The entropy of modes under about 100 cm⁻¹ is damped by Grimme's formula. Only one conformer counts, so entropies and free energies of floppy molecules are rough. All the methods share these terms, and the spin–orbit shift.", "charges_and_bond_orders": "Intrinsic charges and spin populations come from the DFT code's own form of intrinsic atomic orbitals, and bond orders are Wiberg–Mayer indices in similar orbitals.", "spin_orbit_coupling": "Only degenerate radicals' first-order lowering is counted, from their PBE0 orbitals, or for a free atom from the DFT code's built-in PBE atom."}, "check_against_measurements": "This kind of step is unchecked, as the check had no such case. On 16 measured enthalpies of reductive elimination (of H2, CH4, SiH4 or a halogen, mostly from groups 13 and 14), ωB97M-V is off by a mean of 11 kJ/mol (3.7%), and passes the marks that were set beforehand.", "check_of_the_search": "Of 139 random reactions that were searched again, with 2.5 times the effort and other random starts, 0 of 263 species and 2 of 32 saddles came out over 4 kJ/mol lower. The largest fall in a barrier was 41 kJ/mol (13%). The reaction enthalpies moved by a mean of 0.1 kJ/mol (0.04%). That leaves out 1 whose repeat hadn't ended.", "products_less_reactants": {"enthalpy_at_298_K_kJ_per_mol": {"ωB97M-V": 193.1, "PBE0-D3(BJ)": 195.7, "r²SCAN-D4": 191.5, "ωB97M(2)": 194.5, "CCSD(T)": 197.0}, "agreement": "The 5 values agree on its sign. They span 5 kJ/mol, or 3% of ωB97M-V's.", "its_parts_kJ_per_mol": {"ωB97M-V electronic energy": 211.6, "spin–orbit shift": 0.0, "PBE0-D3(BJ) zero-point energy": -22.8, "heating to 298 K": 4.2}, "PBE0-D3(BJ)_entropy_at_298_K_J_per_mol_K": 183, "ωB97M-V_Gibbs_energy_at_1_bar_kJ_per_mol": {"298 K": 139, "500 K": 101, "700 K": 65}, "D3(BJ)_dispersion's_part_of_PBE0's_value_kJ_per_mol": 10.5}, "barrier": {"path": "One step, in the reactant's spin, in which a hydrogen moves from the ligand's β carbon to the centre, through a four-membered ring. No other mechanism was searched, and one may be faster.", "search": "It's the lowest found in 16 tries with the learned potential OrbMol-v2, refined in PBE0-D3(BJ). It was followed downhill to both sides in PBE0-D3(BJ) too.", "check_against_measurements": "This reaction counts as unchecked, as the check had too few cases like it. A check on 9 measured activation energies (of β-hydride elimination from alkyls of B, Al and Ga, and of the decay of SiH4, Si2H6 and GeH4) missed its marks, as only 5 gave a saddle in PBE0. With ωB97M-V added for such saddles, 9 of the same cases give one, and ωB97M-V is off by a mean of 10 kJ/mol (6.3%), and most on Si2H6, whose saddle lies under its products. Its changes between like molecules are 83% off, and too few are clear for a verdict.", "from_the_separate_reactants_to_the_saddle_without_tunnelling": {"enthalpy_at_298_K_kJ_per_mol": {"ωB97M-V": 202.7, "PBE0-D3(BJ)": 200.5, "r²SCAN-D4": 193.6, "ωB97M(2)": 205.9, "CCSD(T)": 209.0}, "agreement": "The 5 values agree on its sign. They span 15 kJ/mol, or 8% of ωB97M-V's.", "its_parts_kJ_per_mol": {"ωB97M-V electronic energy": 216.7, "spin–orbit shift": 0.0, "PBE0-D3(BJ) zero-point energy": -14.1, "heating to 298 K": 0.1}, "PBE0-D3(BJ)_entropy_at_298_K_J_per_mol_K": -6, "ωB97M-V_Gibbs_energy_at_1_bar_kJ_per_mol": {"298 K": 204, "500 K": 205, "700 K": 205}, "D3(BJ)_dispersion's_part_of_PBE0's_value_kJ_per_mol": -3.4}, "saddle_in_PBE0-D3(BJ)": {"imaginary_wavenumber_cm⁻¹": 268, "breaking": [{"bond": "C–H", "length_Å": 2.028, "order": 0.06}, {"bond": "B–O", "length_Å": 1.833, "order": 0.4}], "forming": [{"bond": "B–H", "length_Å": 1.238, "order": 0.84}], "moving_hydrogen's_intrinsic_charge_e": -0.02, "centre's_intrinsic_charge_e": 0.16, "atoms_Å": "B 0.000 0.000 0.000; C 1.202 0.430 0.936; H 0.803 1.019 1.769; H 1.706 -0.440 1.364; H 1.960 1.049 0.450; C -1.115 -0.996 0.520; H -1.672 -0.506 1.326; H -1.849 -1.293 -0.232; H -0.675 -1.906 0.936; C 1.374 0.981 -2.581; C 0.459 -0.122 -2.155; C -0.779 -0.346 -2.963; O 0.831 -0.965 -1.318; H 0.826 1.876 -2.871; H 2.095 1.201 -1.799; H 1.919 0.623 -3.461; H -0.451 0.931 -0.680; H -0.470 -0.832 -3.895; H -1.270 0.590 -3.223; H -1.459 -1.011 -2.438"}}, "rates": {"method": "Transition-state theory for this one path, with no tunnelling or recrossing. It's capped where the step or its reverse would outrun the collisions of hard spheres 5 Å across. It's the forward rate alone, in the high-pressure limit, so a small molecule at a reactor's pressure can be far slower, and a surface far faster. The rates aren't checked against measurements, and an error of 10 kJ/mol changes one 8-fold at 300 °C. The methods share their entropies, whose error can be tenfold too, and isn't in the spread.", "200 °C": {"log10_of_the_rate_per_s": {"ωB97M-V": -9.6, "PBE0-D3(BJ)": -9.4, "r²SCAN-D4": -8.6, "ωB97M(2)": -10.0, "CCSD(T)": -10.3}, "spread_across_methods_in_powers_of_ten": 1.7, "in_ωB97M-V": {"set_by": "the saddle", "ΔH_kJ_per_mol": 203, "log10_of_the_prefactor_of_exp(−ΔH/RT)_per_s": 12.8}}, "300 °C": {"log10_of_the_rate_per_s": {"ωB97M-V": -5.6, "PBE0-D3(BJ)": -5.4, "r²SCAN-D4": -4.7, "ωB97M(2)": -5.9, "CCSD(T)": -6.2}, "spread_across_methods_in_powers_of_ten": 1.4, "in_ωB97M-V": {"set_by": "the saddle", "ΔH_kJ_per_mol": 203, "log10_of_the_prefactor_of_exp(−ΔH/RT)_per_s": 12.9}}, "400 °C": {"log10_of_the_rate_per_s": {"ωB97M-V": -2.7, "PBE0-D3(BJ)": -2.6, "r²SCAN-D4": -2.0, "ωB97M(2)": -3.0, "CCSD(T)": -3.2}, "spread_across_methods_in_powers_of_ten": 1.2, "in_ωB97M-V": {"set_by": "the saddle", "ΔH_kJ_per_mol": 203, "log10_of_the_prefactor_of_exp(−ΔH/RT)_per_s": 13.0}}}, "species": [{"species": "BMe2(OiPr)", "name": "isopropoxydimethylborane", "formula": "C5H13BO", "spin": "singlet", "starts_relaxed": {"by the learned potential": 32, "by DFT, until clearly higher": 1}, "in_PBE0-D3(BJ)": {"bonds_to_the_centre": [{"ligand": "Me", "count": 2, "distances_Å": {"B–C": 1.57}, "bond_order": 1.0, "relaxed_force_constant_N_per_m": 372, "ligand's_intrinsic_charge_e": -0.15}, {"ligand": "OiPr", "count": 1, "distances_Å": {"B–O": 1.358}, "bond_order": 1.22, "relaxed_force_constant_N_per_m": 623, "ligand's_intrinsic_charge_e": -0.16}], "angles_degrees": {"C–B–C": [122], "C–B–O": [116, 122]}, "centre's_charge_e": {"intrinsic": 0.47, "Bader": 2.12}, "dipole_moment_D": 1.38, "highest_filled_level_eV": -7.98, "orbital_gap_eV": 7.76, "zero_point_energy_kJ_per_mol": 463.7, "entropy_at_298_K_J_per_mol_K": 402, "strongest_harmonic_infrared_bands_[cm⁻¹,km/mol]": [[1339, 156], [1375, 210], [1390, 216], [1470, 68], [3133, 81]], "atoms_Å": "B 0.000 0.000 0.000; C 1.135 -0.437 0.993; H 1.101 0.161 1.909; H 0.970 -1.472 1.315; H 2.134 -0.366 0.563; C -1.512 0.070 0.451; H -1.842 1.114 0.507; H -2.191 -0.427 -0.247; H -1.666 -0.365 1.439; C 0.178 1.835 -3.074; C -0.493 0.726 -2.294; C -0.818 -0.472 -3.160; O 0.396 0.324 -1.258; H -0.472 2.187 -3.877; H 0.410 2.678 -2.422; H 1.111 1.476 -3.513; H -1.416 1.111 -1.849; H 0.097 -0.882 -3.592; H -1.489 -0.189 -3.974; H -1.302 -1.256 -2.575"}}, {"species": "BHMe2", "name": "dimethylborane", "formula": "C2H7B", "spin": "singlet", "starts_relaxed": {"by the learned potential": 16, "by DFT, until clearly higher": 1}, "in_PBE0-D3(BJ)": {"bonds_to_the_centre": [{"ligand": "H", "count": 1, "distances_Å": {"B–H": 1.204}, "bond_order": 0.96, "relaxed_force_constant_N_per_m": 354, "ligand's_intrinsic_charge_e": 0.0}, {"ligand": "Me", "count": 2, "distances_Å": {"B–C": 1.557}, "bond_order": 1.06, "relaxed_force_constant_N_per_m": 380, "ligand's_intrinsic_charge_e": -0.13}], "angles_degrees": {"C–B–C": [123], "C–B–H": [118]}, "centre's_charge_e": {"intrinsic": 0.25, "Bader": 1.98}, "dipole_moment_D": 0.44, "highest_filled_level_eV": -8.64, "orbital_gap_eV": 8.03, "zero_point_energy_kJ_per_mol": 221.5, "entropy_at_298_K_J_per_mol_K": 289, "strongest_harmonic_infrared_bands_[cm⁻¹,km/mol]": [[982, 35], [1219, 42], [1331, 179], [2558, 161], [3132, 37]], "atoms_Å": "B 0.000 0.000 0.000; H 0.677 -0.490 -0.867; C 0.039 -0.641 1.418; H 0.971 -0.278 1.878; H 0.131 -1.729 1.409; H -0.776 -0.343 2.082; C -0.872 1.241 -0.353; H -1.757 0.836 -0.868; H -1.240 1.805 0.506; H -0.407 1.918 -1.073"}}, {"species": "Me2CO", "name": "acetone", "formula": "C3H6O", "smiles": "CC(C)=O", "spin": "singlet"}], "run_times": ["search over shapes, conformers and spins, with the learned potential OrbMol-v2, 3 runs (10 to 20 atoms): 17 to 55 s each on 4 vCPUs (AMD EPYC, Intel Xeon).", "PBE0-D3(BJ) relaxations and vibrations, in the DFT code (20 atoms): 66 s on 8 vCPUs (AMD EPYC).", "single points in four functionals, with PBE0's charges and bond orders, in the DFT code, 2 runs (20 atoms): 86 to 90 s each on 8 vCPUs (AMD EPYC).", "PBE0-D3(BJ) relaxations and vibrations, in the DFT code, 2 runs (10 atoms): 12 to 15 s each on 4 vCPUs (AMD EPYC).", "single points in four functionals, with PBE0's charges and bond orders, in the DFT code, 2 runs (10 atoms): 27 to 29 s each on 4 vCPUs (AMD EPYC).", "CCSD(T) in a triple-zeta basis, and MP2 in a quadruple-zeta one, in the DFT code, 2 runs (20 atoms): 274 to 299 s each on 16 vCPUs (AMD EPYC).", "CCSD(T) in a triple-zeta basis, and MP2 in a quadruple-zeta one, in the DFT code, 2 runs (10 atoms): 8 to 11 s each on 8 vCPUs (AMD EPYC).", "search for the saddle point, with the learned potential OrbMol-v2 (20 atoms): 137 s on 4 vCPUs (AMD EPYC).", "PBE0-D3(BJ) saddle search and vibrations, in the DFT code (20 atoms): 189 s on 8 vCPUs (AMD EPYC)."]}